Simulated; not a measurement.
{"formula": "NaSbO3", "space_group": "R-3", "property": "refractive index and optical absorption", "method": {"name": "r²SCAN by independent particles, moved to HSE06's gap, without excitons, local fields, phonons or spin–orbit coupling", "program": "dft", "known_error": "In our tests on 54 crystals with direct gaps over 1.2 eV, it missed the refractive index measured below the gap by 3% on average, while Abbe numbers were about a quarter too high, and absorption near the edge was often only half the measured."}, "notes": ["If p, d or f levels of Sb form a band edge, spin–orbit coupling mixes them, which can brighten a weak or forbidden transition, though not one that parity forbids.", "The remaining notes are on the crystal's structure and ground state.", "The gap in r²SCAN is typically 20 to 30% too narrow, by our tests."], "caution": "The crystal's structure or ground state is in some doubt; see the notes after the results.", "structure": {"cell": {"a": 5.313, "c": 15.901}, "sites": [["Na", "6c", 0, 0, 0.1396], ["Sb", "6c", 0, 0, 0.3393], ["O", "18f", 0.0102, 0.3881, 0.9295]], "relaxed_in": "r²SCAN", "starting_structure": "a measured one from the Crystallography Open Database"}, "values": {"refractive_index_at_long_wavelengths": 1.75, "electronic_permittivity": 3.08, "refractive_index_at_589_nm": 1.78, "refractive_index_at_589_nm_by_polarisation": {"across c": 1.8, "along c": 1.74}, "birefringence_at_long_wavelengths": 0.055, "birefringence_at_589_nm": 0.06, "abbe_number": 42, "onset_of_direct_absorption_at_1_per_μm_eV": 5.1, "onset_above_band_gap_eV": 0.41, "onset_of_direct_absorption_at_10_per_μm_eV": 5.49, "direct_absorption_at_589_nm_per_μm": 0, "efficiency_of_an_ideal_solar_cell_0.5_μm_thick_by_direct_absorption_percent": 0.0}, "measured": ["The measured refractive index is 1.631, for light polarised along c, for white light, on a natural crystal (Olmi and Sabelli, European Journal of Mineralogy, 1994).", "The measured birefringence is 0.21, uniaxial negative, by a rotary compensator, on a natural crystal (Olmi and Sabelli, European Journal of Mineralogy, 1994).", "An index that is measured with visible or near-infrared light lies above its long-wavelength limit, and the more so the nearer the light is to the gap.", "Measured: refractive index 1.75 (powder, commercial grade, about 95% pure).", "Measured: refractive index 1.84 (brizziite, at 589 nm, in the basal plane).", "Measured: refractive index 1.631 (brizziite, at 589 nm, along c)."], "ground_state": {"method": "r²SCAN", "program": "dft", "energy_above_hull_meV_per_atom": 0, "magnetic_order": "none"}, "notes_on_the_results": {"notes": ["Every transition is moved up by 1.08 eV, which makes the least direct gap 4.86 eV, as in HSE06. The band gap in HSE06 is 4.69 eV, and without phonons nothing is absorbed between the two.", "The transition across r²SCAN's least direct gap, at Γ, is forbidden or nearly so: its Kane energy 2|p|²/m is under 0.01 eV. The first transition at that point whose mean Kane energy is 1 eV or more lies 0.28 eV higher.", "The polarisations' onsets lie close together: their spread, from where one reaches 1 per μm to where all do, is 0.05 eV.", "Up to 12 eV, the mean ε₂, smoothed, has peaks of 2.0 at 6.9 eV, 5.4 at 10.6 eV and 3.8 at 11.7 eV.", "The onsets share the error of HSE06's gap. In our tests on crystals other than halides to which it gave 4 to 6 eV, HSE06 missed 14 measured band gaps by 0.4 eV on average, nearly always too narrow, and 28 edges of absorption by as much, either way.", "The remaining notes are on the crystal's structure and ground state.", "Learned potentials relaxed some other structures of this formula and put them higher, and DFT didn't calculate them, so one may still be lower."]}, "run_times": {"this_property": ["HSE06 single point with band energies (10 atoms, 50 k-points, bands at 3 k-points): 10 s on 16 vCPUs (AMD EPYC).", "r²SCAN single point with independent-particle optics, 2 runs (10 atoms, 162 k-points): 5 s (1 k-point for the optics, 18 empty bands) and 4.6 min (30 empty bands) on 4 vCPUs (AMD EPYC).", "Together these used 21 vCPU-minutes."]}}